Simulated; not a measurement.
{"formula": "Ba2CdWO6", "space_group": "Fm-3m", "property": "electric field gradients and quadrupole couplings", "method": {"name": "r²SCAN", "program": "dft", "known_error": "In our tests on 74 crystals, 83 quadrupole couplings of various elements lay typically 10% from the measured ones, and within 25% four times in five, though small ones can be far off."}, "notes": ["The gradients are for atoms at rest. Vzz is the tensor's principal value of largest size. A coupling is the size of eQVzz/h, for the isotope's tabulated quadrupole moment Q (Stone, IAEA, INDC(NDS)-0833, 2021).", "Spin–orbit coupling is left out, which can move the gradients at and beside W. In our tests it moved some heavy elements' by next to nothing, and Bi's in Bi₂Se₃ by over half.", "The remaining notes are on the crystal's structure and ground state.", "In a wide-gap oxide of Ti, V, Nb, Ta, Mo or W, the gap in r²SCAN is typically 0 to 15% below the measured edge of absorption, by our tests.", "With spin–orbit coupling a gap in r²SCAN is usually too narrow, so it needn't be nearer the real one than the gap without."], "structure": {"cell": {"a": 8.363}, "sites": [["Ba", "8c", 0.25, 0.25, 0.25], ["Cd", "4a", 0, 0, 0], ["W", "4b", 0.5, 0.5, 0.5], ["O", "24e", 0.2704, 0, 0]], "relaxed_in": "r²SCAN", "starting_structure": "a calculated one from the Open Quantum Materials Database"}, "values": {"sites": {"Ba": {"Vzz_1e21_V_per_m2": 0.0}, "Cd": {"Vzz_1e21_V_per_m2": 0.0}, "W": {"Vzz_1e21_V_per_m2": 0.0}, "O": {"Vzz_1e21_V_per_m2": 2.44, "asymmetry": 0.0, "Vzz_axis": "along ⟨100⟩ (towards a neighbouring W)", "isotope": "17O", "quadrupole_coupling_size_MHz": 1.51, "highest_NQR_line_MHz": 0.452}}}, "ground_state": {"method": "r²SCAN", "program": "dft", "energy_above_hull_meV_per_atom": 0, "magnetic_order": "none"}, "notes_on_the_results": {"notes": ["Among the atoms of O, Vzz lies along 3 different directions.", "By Löwdin's projections, O's p orbital along the axis of Vzz holds 1.65 electrons, and the two across it 1.68 each on average. These counts move charge from anions to cations, so they compare only between sites with like neighbours, and to about 0.03 electron. In our tests an imbalance of under 0.2 electron followed the gradient poorly."]}, "run_times": {"this_property": ["r²SCAN single point with electric field gradients (10 atoms, 7×7×7 k-mesh): 8 s on 4 vCPUs (Intel Xeon).", "r²SCAN single point (10 atoms, 7×7×7 k-mesh): 9 s on 4 vCPUs (Intel Xeon).", "Together these used 68 vCPU-seconds."]}}